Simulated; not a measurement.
{"formula": "Y4Mg3Cd", "space_group": "P4/mmm", "property": "electric field gradients and quadrupole couplings", "method": {"name": "r²SCAN", "program": "dft", "known_error": "In our tests on 74 crystals, none a known magnet or with a U, 83 quadrupole couplings lay typically 10% from the measured ones, but small ones can be far off, and in four salts with nearly degenerate d orbitals Fe's Mössbauer splittings were mostly 1.6 to 3 times too large."}, "notes": ["The gradients are for atoms at rest. Vzz is the tensor's principal value of largest size. A coupling is the size of eQVzz/h, for the isotope's tabulated quadrupole moment Q (Stone, IAEA, INDC(NDS)-0833, 2021). A site's number counts its element's sites in the structure's order."], "caution": "Some of these results are doubtful; see the notes after them.", "structure": {"cell": {"a": 3.799, "c": 15.151}, "sites": [["Y", "2g", 0, 0, 0.127], ["Y", "2g", 0, 0, 0.3791], ["Mg", "1c", 0.5, 0.5, 0], ["Mg", "2h", 0.5, 0.5, 0.2513], ["Cd", "1d", 0.5, 0.5, 0.5]], "relaxed_in": "r²SCAN", "starting_structure": "a calculated one from the Alexandria database"}, "values": {"sites": {"Y1": {"Vzz_1e21_V_per_m2": 0.16, "asymmetry": 0.0}, "Y2": {"Vzz_1e21_V_per_m2": 0.19, "asymmetry": 0.0}, "Mg1": {"Vzz_1e21_V_per_m2": -0.05, "asymmetry": 0.0, "Vzz_axis": "along c", "isotope": "25Mg", "quadrupole_coupling_size_MHz": 0.238, "highest_NQR_line_MHz": 0.072}, "Mg2": {"Vzz_1e21_V_per_m2": 0.29, "asymmetry": 0.0, "Vzz_axis": "along c", "isotope": "25Mg", "quadrupole_coupling_size_MHz": 1.41, "highest_NQR_line_MHz": 0.423}, "Cd": {"Vzz_1e21_V_per_m2": -3.41, "asymmetry": 0.0}}}, "ground_state": {"method": "r²SCAN", "program": "dft", "energy_above_hull_meV_per_atom": 2, "magnetic_order": "ferromagnetic", "kind_of_order_is_decided_in_this_method": false}, "notes_on_the_results": {"notes": ["At Mg1, a coarser mesh of k-points changes the gradient by 11%.", "At Y1, Y2 and Cd, a coarser mesh of k-points may change the gradient by up to a quarter, or by 0.04 × 10²¹ V/m² where it is small.", "The gradients are those of the magnetic state, whose order, uneven filling of the orbitals or slight distortion can give a site a gradient or an asymmetry that the structure's symmetry forbids. Where it makes a site's atoms differ, the largest is given. Vzz runs from +0.26 to +0.29 at Mg2, from +0.07 to +0.16 at Y1 and from +0.10 to +0.19 at Y2. An NQR line leaves out the hyperfine field of that order, which would split it.", "The remaining notes are on the crystal's structure and ground state.", "The magnetic order is undecided, since a rougher run with opposed spins, which are slight within the atomic spheres, ended near or below parallel spins and wasn't followed up. DFT often gives a metal weak moments that the real one lacks, so this one's may not be real."]}, "run_times": {"this_property": ["r²SCAN single point with electric field gradients, 2 runs (8 atoms, spin-polarised): 76 s (864 k-points) and 8.3 min (1,800 k-points) on 16 vCPUs (Intel Xeon)."]}}